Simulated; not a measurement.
{"material": "amorphous In₅₅Zn₃₉Ga₆ oxide", "nominal_atomic_percent": {"Ga": 2.6, "In": 23.86, "O": 56.62, "Zn": 16.92}, "how_its_cells_were_made": "The learned potential PET-MAD-S 1.6 cooled 6 melts of about 98 atoms (starting temperature 2900 to 3200 K) at 64 to 71 K/ps, with its pressure corrected to DFT's, to 45% of their starting temperature, and then to 300 K in a few ps. VASP, in r²SCAN+rVV10 without spin, then relaxed each glass's atoms and volume at 0 K. Springs kept the hot anions from pairing. So fast a quench leaves more disorder than a real glass has, and the composition may really crystallise or unmix.", "cell": "Number 3 of 6. One cell's values scatter about the glass's.", "atoms_in_the_cell": {"Ga": 3, "In": 23, "O": 55, "Zn": 16}, "structure": {"method": "A learned potential's quench, last relaxed in r²SCAN+rVV10 by our DFT code.", "cubic_cell_side_angstrom": 10.829, "positions_angstrom": {"Ga": [[5.53, 1.49, 6.81], [0.51, 9.0, 2.03], [3.07, 1.92, 2.36]], "In": [[6.64, 9.54, 10.22], [9.32, 7.15, 10.52], [2.83, 4.35, 0.11], [4.21, 6.29, 5.65], [6.82, 4.44, 5.73], [1.04, 0.31, 7.28], [3.63, 10.58, 4.7], [5.26, 3.86, 9.0], [1.83, 4.9, 3.82], [5.72, 6.41, 0.4], [6.74, 9.57, 6.29], [0.67, 1.51, 10.8], [1.47, 7.97, 5.34], [3.54, 0.85, 9.64], [8.95, 0.32, 1.33], [3.88, 9.08, 7.59], [6.48, 1.25, 3.59], [2.18, 3.5, 7.3], [9.44, 10.14, 4.53], [7.98, 3.65, 0.72], [8.27, 1.4, 9.03], [9.4, 4.83, 8.39], [1.26, 8.89, 10.1]], "O": [[2.9, 6.97, 4.08], [3.06, 9.56, 9.43], [4.65, 10.2, 2.92], [6.08, 6.29, 6.54], [2.24, 8.71, 1.37], [8.84, 7.04, 8.4], [1.0, 3.53, 0.18], [9.24, 5.02, 10.45], [2.94, 3.8, 2.35], [7.24, 0.73, 7.06], [6.86, 2.63, 9.98], [7.33, 10.21, 4.24], [9.95, 7.88, 1.51], [3.67, 6.13, 0.62], [5.64, 3.28, 7.08], [5.47, 5.05, 4.23], [6.39, 4.81, 1.58], [4.91, 2.12, 2.4], [7.45, 1.86, 1.83], [4.21, 2.78, 10.43], [10.78, 6.61, 5.16], [8.7, 5.11, 6.37], [0.11, 10.3, 0.66], [4.37, 0.49, 7.77], [4.83, 9.0, 5.69], [0.52, 4.82, 7.59], [5.09, 10.81, 0.01], [2.22, 0.91, 3.6], [2.0, 1.82, 6.23], [3.12, 4.67, 8.76], [0.64, 6.96, 9.82], [9.19, 2.79, 7.86], [5.99, 8.8, 8.24], [8.43, 10.22, 9.39], [7.27, 7.62, 10.62], [2.78, 7.27, 7.06], [0.28, 9.56, 8.35], [9.2, 4.35, 2.27], [0.79, 5.9, 2.38], [2.83, 4.66, 5.63], [5.44, 7.48, 2.27], [2.58, 0.97, 0.83], [6.23, 5.53, 9.42], [0.3, 9.11, 3.84], [5.07, 1.22, 5.09], [9.45, 1.86, 10.8], [2.22, 9.79, 6.08], [8.73, 8.88, 6.22], [9.8, 0.94, 3.16], [8.22, 6.93, 3.88], [0.2, 3.51, 4.41], [7.73, 2.72, 4.74], [7.39, 9.89, 1.35], [10.26, 0.7, 5.9], [1.63, 1.5, 8.95]], "Zn": [[0.81, 1.66, 4.64], [6.7, 6.18, 3.13], [9.32, 2.87, 3.45], [10.57, 4.76, 5.77], [10.73, 4.72, 1.13], [9.89, 6.52, 3.05], [8.74, 1.9, 6.2], [3.65, 10.11, 1.31], [5.77, 1.71, 0.64], [3.38, 7.27, 2.21], [6.8, 6.96, 8.25], [9.33, 8.98, 8.1], [4.93, 4.05, 2.68], [1.74, 6.23, 8.38], [6.31, 9.14, 2.76], [8.83, 6.99, 5.73]]}}, "density": {"method": "The volume that VASP's r²SCAN+rVV10 gave after the learned potential's quench.", "known_error": "It was 4% from the measured density (root mean square) in 45 oxide glasses and dense films.", "g_per_cm3": 6.24}, "thermal_conductivity": {"method": "Calculated by the harmonic theory of Allen and Feldman, in r²SCAN+rVV10 without spin, by our plane-wave PAW DFT code. That relaxed the cell's atoms again at its volume, to 0.003 eV/Å, and found its force constants by perturbation theory, at 500 eV and Γ. They were interpolated to 4×4×4 wavevectors, with the long-ranged forces of the Born charges. A mode's diffusivity sums its couplings to the others by the heat flux, and we gave that sum's delta function a Gaussian's standard deviation of 0.98 meV, which is four spacings of the lower half of the modes. The modes have Bose–Einstein statistics, and the structure is frozen at every temperature. Anharmonicity, the long free paths of sound waves, any electrons' heat and a film's interfaces are left out.", "known_error": "It usually reads low, and it failed its check on films. For about 55 bulk oxide glasses at room temperature, it gave a median 0.8 of the measured value, and 0.65 to 1.1 for eight in ten. About a quarter of those were measured as diffusivities, which we multiplied by our own heat capacities. For 19 oxide and nitride films the median was 0.8 too, but that range was 0.5 to 1.6, and it predicted the changes between one laboratory's films no better than assuming none. In–Zn and In–Ga–Zn oxides read 0.45 to 0.75, and no oxide of Hf or Zr could be checked. Other temperatures are nearly unchecked, and the cold values can be much lower still, as Si₃N₄'s was at 100 K.", "cautions": ["Some of these results are doubtful; see the notes after them."], "at_300_k_w_per_m_k": 0.747, "along_x_y_and_z_at_300_k_w_per_m_k": [0.768, 0.7, 0.774], "by_temperature_w_per_m_k": {"100 K": 0.45, "150 K": 0.571, "200 K": 0.653, "250 K": 0.709, "300 K": 0.747, "400 K": 0.793, "500 K": 0.817, "600 K": 0.832}, "notes_on_the_results": {"cautions": ["In this cell, the Bragg reflections are near or over our limit for a glass, so there may be some crystalline order."]}}, "dielectric_response": {"method": "Perturbation theory in r²SCAN+rVV10 by our DFT code, on a shifted 2×2×2 mesh, with the ions' part from the harmonic modes at Γ. One soft mode can dominate that part in a cell.", "known_error": "These weren't themselves checked against measurements. In 356 oxide cells both constants were a median 2% above those of a method in VASP, whose static constant erred by about 25% against measured oxides. That one was 1.6 to 1.8 times too high for five of nine films with much La or Zr, and only 0.4 to 0.6 of the four highest measured constants, those of Nb₂O₅, SrTa₂O₆, LaLuO₃ and a bismuth borate.", "electronic_dielectric_constant": 4.47, "static_dielectric_constant": 15.3, "mean_born_charges_e": {"Ga": 2.8, "In": 3.16, "O": -2.1, "Zn": 2.15}}, "run_times": ["r²SCAN+rVV10 relaxation, perturbation theory with a field and Allen–Feldman sums in our DFT code (97 atoms): 569 s on 16 vCPUs (AMD EPYC)."]}